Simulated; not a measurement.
{"formula": "PdAgZn4", "space_group": "C2/m", "property": "electric field gradients and quadrupole couplings", "method": {"name": "r²SCAN", "program": "our DFT code", "known_error": "In our tests on 74 crystals, 83 quadrupole couplings of various elements lay typically 10% from the measured ones, and within 25% four times in five, though small ones can be far off."}, "notes": ["The gradients are for atoms at rest. Vzz is the tensor's principal value of largest size. A coupling is the size of eQVzz/h, for the isotope's tabulated quadrupole moment Q (Stone, IAEA, INDC(NDS)-0833, 2021). A site's number counts its element's sites in the structure's order.", "The gradient at Pd is what is left of large parts that cancel. In our repeats of gradients over 0.3 × 10²¹ V/m² that passed our other checks, our DFT code's and VASP's sizes differed by over a quarter at 3 of 36 sites of Pd and 12 of 55 of Pt."], "caution": "Some of these results are doubtful; see the notes after them.", "structure": {"cell": {"a": 9.364, "b": 3.231, "c": 6.069, "beta": 108.97}, "sites": [["Pd", "2a", 0, 0, 0], ["Ag", "2c", 0, 0, 0.5], ["Zn", "4i", 0.3288, 0, 0.6754], ["Zn", "4i", 0.3331, 0, 0.156]], "relaxed_in": "r²SCAN", "starting_structure": "a calculated one from the Alexandria database"}, "values": {"sites": {"Pd": {"Vzz_1e21_V_per_m2": -1.1, "asymmetry": 0.68, "isotope": "105Pd", "quadrupole_coupling_size_MHz": 17.5, "highest_NQR_line_MHz": 4.88}, "Ag": {"Vzz_1e21_V_per_m2": 3.67, "asymmetry": 0.39}, "Zn1": {"Vzz_1e21_V_per_m2": -1.44, "asymmetry": 0.54, "Vzz_axis": "at 85° to its shortest bond (to Zn)", "isotope": "67Zn", "quadrupole_coupling_size_MHz": 4.24, "highest_NQR_line_MHz": 1.21}, "Zn2": {"Vzz_1e21_V_per_m2": -1.63, "asymmetry": 0.58, "Vzz_axis": "at 76° to its shortest bond (to Zn)", "isotope": "67Zn", "quadrupole_coupling_size_MHz": 4.8, "highest_NQR_line_MHz": 1.36}}}, "ground_state": {"method": "r²SCAN", "program": "our DFT code", "energy_above_hull_meV_per_atom": 45, "magnetic_order": "none"}, "notes_on_the_results": {"notes": ["At Pd and Ag, a coarser mesh of k-points may change the gradient by up to a quarter, or by 0.04 × 10²¹ V/m² where it is small.", "The remaining notes are on the crystal's structure and ground state.", "The crystal's relaxation moved far from the starting structure."]}, "run_times": {"this_property": ["Our DFT code, r²SCAN single point with electric field gradients, 2 runs (6 atoms): 17 s (2,160 k-points) and 35 s (5,082 k-points) on 16 vCPUs (AMD EPYC)."]}}